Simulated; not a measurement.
{"formula": "MgB2C2", "space_group": "Cmce", "property": "point defect", "of": {"defect": "Al on C's site", "site": ["C", "16g", 0.1245, 0.1746, 0.2238]}, "method": {"name": "r²SCAN supercell at one k-point, searched from several starting structures in PBEsol, corrected for its size, and set against HSE06's band edges", "program": "VASP 6.6.1, with our DFT code for the band edges and the permittivity, and pydefect 0.10.1 for the correction", "known_error": "Twenty-four acceptors' levels were 0.26 eV from measured ones on average, and mostly too deep; formation energies were 0.5 eV off for Schottky and Frenkel pairs, nearly all in halides, and a like calculation of neutral oxygen vacancies was 0.8 eV off."}, "notes": ["The remaining notes are on the crystal's structure and ground state.", "The gap in r²SCAN is typically 20 to 30% too narrow, by our tests."], "values": {"host_band_gap_eV": 1.89, "stable_charges": [3, 2, 1, 0], "further_charges_may_be_stable": true, "transition_levels": [{"charges": "+3/+2", "above_valence_band_eV": 0.81, "below_conduction_band_eV": 1.08}, {"charges": "+2/+1", "above_valence_band_eV": 1.09, "below_conduction_band_eV": 0.8}, {"charges": "+1/0", "above_valence_band_eV": 1.84, "below_conduction_band_eV": 0.05, "kind": "shallow donor"}], "formation_energy_with_fermi_level_at_valence_band_top_eV": {"+3": 2.59, "+2": 3.4, "+1": 4.49, "0": 6.33}, "formation_energy_with_fermi_level_in_mid_gap_eV": 5.3, "growth_for_these_energies": {"favours_the_defect": "most", "chemical_potentials_from_elements_at_0_K_eV": {"Al": -0.17, "C": -0.29}, "in_equilibrium_with": ["solid MgB₂ from the Materials Project", "solid Al₄C₃ from the Materials Project"]}, "unpaired_electrons": {"+3": 0, "+2": 1, "+1": 0}}, "structure": {"cell": {"a": 10.881, "b": 9.429, "c": 7.413}, "sites": [["Mg", "8d", 0.1523, 0, 0], ["Mg", "8f", 0, 0.221, 0.4893], ["B", "8e", 0.25, 0.0941, 0.25], ["B", "8f", 0, 0.0883, 0.2242], ["B", "16g", 0.1278, 0.1592, 0.7448], ["C", "8e", 0.25, 0.4267, 0.25], ["C", "8f", 0, 0.0795, 0.7696], ["C", "16g", 0.1245, 0.1746, 0.2238]], "relaxed_in": "r²SCAN", "starting_structure": "a calculated one from the Materials Project"}, "ground_state": {"method": "r²SCAN", "program": "our DFT code", "energy_above_hull_meV_per_atom": 0, "magnetic_order": "none"}, "notes_on_the_results": {"notes": ["Charges from +3 to −1 were calculated, in a supercell of 120 atoms whose images lie 10.3 Å apart. There, at one mean-value k-point, away from Γ, VASP relaxed 15 defect structures with PBEsol, and then, with r²SCAN, the best at each charge that the defect held. A relaxation stops, often at its first step in the second functional, once it is predicted to gain under 4 meV more in the first or 8 meV in the second, and that gain is counted. One that runs out of steps may have up to 50 meV left. The size correction (after Kumagai and Oba) uses a static permittivity of 9.4 to 14.5 by axis. Of three sites it is on the one that is lowest at a charge of −1, by 0.34 and 0.72 eV in PBEsol. Its other charges were started only there, and on another site its levels may differ.", "Aligned by the mean electrostatic potential, HSE06's valence-band top lies 0.53 eV below r²SCAN's, and its conduction-band bottom 0.06 eV above r²SCAN's, whose gap is 1.31 eV with the supercell's settings. Unless it is said below, a deep level stays put while those edges move, so its depth changes by that edge's shift.", "The level (+1/0) is shallow: no deeper state of its electron was found by a search that began in PBEsol, and a hydrogen-like model with a calculated band mass of 0.62 free-electron masses binds it by roughly 0.054 eV.", "At a charge of +1, it has 6 B at 2.16 to 2.64 Å, 4 C at 2.18 to 2.63 Å and 3 Mg at 2.64 to 2.86 Å, where C had 3 B at 1.58 Å and 2 Mg at 2.36 to 2.41 Å (of which 1 B is now 3.17 Å away), and lies 2.0 Å off the site. At a charge of +2, with one unpaired electron and 33% of the atoms' spin on two B, it has 6 B at 2.16 to 2.54 Å, 5 C at 2.20 to 2.61 Å and 4 Mg at 2.68 to 3.08 Å, where C had 3 B at 1.58 Å, 2 Mg at 2.36 to 2.41 Å and 1 C at 2.76 Å (of which 1 B is now 3.54 Å away), and lies 2.1 Å off the site. At a charge of +3, it has 5 C at 2.16 to 2.37 Å and 6 B at 2.29 to 2.46 Å, where C had 3 B at 1.58 Å and 2 Mg at 2.36 to 2.41 Å (of which 2 Mg are now 4.54 to 4.66 Å away and 1 B is now 3.88 Å away), and lies 2.6 Å off the site.", "No charge more positive than +3 was calculated, though it may reach one, so a level may be missing, and the formation energy too high. At a charge of +1, +2 and +3 it has moved so far that it is really an interstitial beside a vacancy. Only the nearest neighbours are listed, so longer bonds may be left out."]}, "run_times": {"this_property": ["Our DFT code, r²SCAN single point (40 atoms, 32 k-points): 12 s on 4 vCPUs (AMD EPYC).", "Our DFT code, HSE06 single point with band energies (40 atoms, 48 k-points, bands at 3 k-points): 4.1 min on 16 vCPUs (AMD EPYC).", "Our DFT code, r²SCAN single point with band energies (40 atoms, 48 k-points, bands at 4 k-points): 7 s on 16 vCPUs (AMD EPYC).", "Our DFT code, r²SCAN DFPT Γ-point phonons, permittivity and Born charges with their ground state (40 atoms, 72 k-points, further k-points of its own for the field's response): 3.1 min on 16 vCPUs (AMD EPYC).", "pydefect, finite-size charge corrections, 16 runs: 2 to 4 s each on 4 vCPUs, summing to 45 s.", "Its runs, timed or not, include those on the perfect crystal, and any on an element, but not those behind its hull of competing phases."]}}